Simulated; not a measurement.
{"formula": "NiSi", "space_group": "Pnma", "property": "dilute substitutional solute", "of": {"solute": "Ga"}, "method": {"name": "r²SCAN supercell, relaxed in a fixed cell and corrected for its strain", "program": "dft", "known_error": "In pure non-magnetic metals, plain r²SCAN missed 22 measured heats of solution by 0.13 eV on average and up to 0.5, 32 changes of volume by 0.6 Å³ and up to 3.8, with transition metals' the worst, and 18 bindings with a vacancy by 0.07 eV and up to 0.2, and all three heats at saturation were 0.3 to 0.7 eV too high; no compound was checked."}, "notes": ["One atom of Ga took the place of one of Si or Ni in a supercell of 64 atoms that repeats every 10.1 Å, and the atoms were relaxed in the fixed cell. Each of two unlike sites was calculated.", "No site between the atoms was calculated. Each relaxation kept its starting symmetry, so a lower form with less would have been missed. Zero-point motion and the entropy of vibrations are left out."], "caution": "The crystal's structure or ground state is in some doubt; see the notes after the results.", "values": {"replaces": "Si", "heat_of_solution_from_its_element_eV": -0.15, "chemical_potential_of_the_replaced_atom_for_that_heat_from_its_element_eV": -0.31, "heat_of_solution_at_saturation_eV": 0.13, "change_of_volume_Å3_per_solute_atom": 1.9}, "structure": {"cell": {"a": 5.104, "b": 3.354, "c": 5.558}, "sites": [["Ni", "4c", 0.0078, 0.25, 0.1888], ["Si", "4c", 0.1787, 0.25, 0.5841]], "relaxed_in": "r²SCAN", "starting_structure": "a measured one from the Crystallography Open Database"}, "ground_state": {"method": "r²SCAN", "program": "dft", "energy_above_hull_meV_per_atom": 0, "magnetic_order": "none"}, "notes_on_the_results": {"notes": ["Its heat of solution on Si is −0.15 eV, counted from α-Ga (space group Cmce), so dissolving it gives off heat. That is for the growth of the host that favours the solute most, with a chemical potential, counted from the element at 0 K, of −0.31 eV for Si, in equilibrium with solid Ni₂Si from the Materials Project. It would be 1.88 eV on Ni, in the growth that favours each. At saturation the heat on Si is 0.13 eV, with chemical potentials, counted from the elements at 0 K, of −0.30 eV for Ga and −0.33 eV for Si, in equilibrium with solid Ni₃Si₂ from the Materials Project and solid Ni₆Ga₈Si (structure by analogy). The higher that is, the less dissolves.", "Relaxing moves the nearest atoms: 6 Ni by 0.07 Å outwards on average; 2 Si by under 0.01 Å on average. By the cell's stress and the host's bulk modulus, each atom of Ga would swell the crystal by 1.9 Å³, or 16% of a mean atom's volume. No moment was put on the solute.", "The remaining notes are on the crystal's structure and ground state.", "Learned potentials relaxed some other structures of this formula and put them higher, and DFT didn't calculate them, so one may still be lower."]}, "run_times": {"this_property": ["Choice of a supercell: 2 s on 16 vCPUs (Intel Xeon).", "r²SCAN single point, 6 runs: from 8 s (8 atoms, 1,536 k-points) to 3.8 min (64 atoms, 192 k-points) on 16 vCPUs (AMD EPYC), summing to 11 min.", "r²SCAN single point (8 atoms, 1,536 k-points): 13 s on 4 vCPUs (AMD EPYC).", "r²SCAN relaxation in a fixed cell, 4 runs (64 atoms, 3×3×3 k-mesh): from 39 s (4 steps) to 57 s (5 steps) on 16 vCPUs (AMD EPYC), summing to 3.3 min.", "Together these used 3.7 vCPU-hours.", "Its runs, timed or not, include those on the perfect crystal, but not any shared ones behind its elements' energies and its competing phases."]}}